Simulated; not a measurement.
{"formula": "PuCl3", "space_group": "P6_3/m", "property": "magnetic ground state among collinear orders", "method": {"name": "r²SCAN", "program": "dft", "known_error": "On compounds of Ce, Yb and the actinides in our tests, it told rightly whether a magnet has a net moment or is an antiferromagnet in 29 of 41, and gave moments to 30 of 43 that have no magnetic order."}, "notes": ["The moments are spins alone, and a site's is that within a sphere whose radius is about 0.4 of its atom's shortest bond.", "The values with spin–orbit coupling rest on a further run, with no atom moved and the spins started along c. All the others leave it out.", "A partly filled 5f shell has several states in r²SCAN, and a calculation can end in one that is up to 0.1 eV per atom above the lowest, with another gap and another ranking of the magnetic orders.", "The moments on plutonium are the spins alone, without the orbital moment, which opposes the spin and is usually as large or larger. The real moments on plutonium, and their order, may be quite different, or they may vanish. With five 5f electrons plutonium's real moment is about 1 μB at most, and with six it is zero, so a larger spin here doesn't mean a larger real moment.", "r²SCAN puts the filled 5f levels of plutonium too high and the empty ones too low, so the real gap may be much wider than r²SCAN's, as it was by 1.5 to 2 eV in our tests of three dioxides.", "With spin–orbit coupling a gap in r²SCAN is usually too narrow, so it needn't be nearer the real one than the gap without."], "caution": "Some of these results are doubtful; see the notes after them.", "values": {"magnetic_order": "ferromagnetic", "kind_of_order_is_decided_in_this_method": false, "net_moment_μB_per_formula_unit": 5.0, "magnetisation_T": 0.57, "site_moments_μB": {"Pu": 4.79}, "with_spin_orbit": {"sizes_of_spin_moments_μB": {"Pu": 4.63}, "net_spin_moment_μB_per_formula_unit": 4.85}, "without_it_on_the_same_k_points": {"sizes_of_spin_moments_μB": {"Pu": 4.79}, "net_spin_moment_μB_per_formula_unit": 5.0}, "list_of_orders_from_another_structure_or_filling": [{"order": "parallel spins", "energy_meV_per_magnetic_atom": 0}, {"order": "spins opposed in none of the Pu–Pu pairs at 4.28 Å, none at 4.76 Å and half at 4.80 Å", "energy_meV_per_magnetic_atom": 0.8}, {"order": "spins opposed in none of the Pu–Pu pairs at 4.28 Å, all at 4.76 Å and none at 4.80 Å", "energy_meV_per_magnetic_atom": 1.6}, {"order": "spins opposed in none of the Pu–Pu pairs at 4.28 Å, all at 4.76 Å and half at 4.80 Å", "energy_meV_per_magnetic_atom": 2.8}, {"order": "spins opposed in all of the Pu–Pu pairs at 4.28 Å, half at 4.76 Å and half at 4.80 Å", "energy_meV_per_magnetic_atom": 4.2}]}, "structure": {"cell": {"a": 7.412, "c": 4.284}, "sites": [["Pu", "2c", "1/3", "2/3", 0.25], ["Cl", "6h", 0.3895, 0.0853, 0.25]], "relaxed_in": "r²SCAN", "starting_structure": "a measured one from the Crystallography Open Database"}, "measured": ["The measured magnetic order is antiferromagnetic, down to 2.7 K, by magnetic susceptibility (Jones et al., The Journal of Chemical Physics, 1974).", "A real order can be non-collinear, or repeat over a longer distance than any of the few arrangements that are calculated."], "ground_state": {"method": "r²SCAN", "program": "dft", "energy_above_hull_meV_per_atom": 0}, "notes_on_the_results": {"notes": ["Opposed spins lay about as low or lower in the rougher runs, and that order may not have been relaxed in the structure by which parallel spins then gained, so the kind of order isn't decided.", "By their coarse meshes of k-points, the list's energies can be several meV off.", "The runs in the list of orders had another structure, spin state or filling of the orbitals than the ground state, so their energies don't measure the coupling of its spins.", "This is the lowest state found from 17 collinear starts. The list's distances and energies, per Pu, are from rougher runs with fewer k-points, on one structure close to the final one. With the two compared states relaxed and with the full k-points, the best other state lies 1.1 meV per Pu higher. The list leaves out further states, from +4.2 up.", "Parallel spins gain 176 meV per Pu on leaving the crystal's symmetry, under which the electrons share a degenerate level's orbitals equally. That comes from filling some of those orbitals rather than others, together with the distortion, and mostly from the filling if the atoms hardly move.", "Spin–orbit coupling, which the search of orders leaves out, splits an f shell's levels by itself, so the real crystal may gain nothing by distorting.", "A distortion to a lower symmetry strains the crystal by up to 0.7% and shifts atoms by up to 0.04 Å, which is averaged out in the structure that is given. Before that averaging, Pu has 9 Cl at 2.89 to 2.93 Å."]}}